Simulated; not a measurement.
{"formula": "Cu2Ag3Zn7", "space_group": "P2/m", "property": "plasma frequency and Fermi velocity", "method": {"name": "r²SCAN", "program": "The DFT code and BoltzTraP2 26.3.1", "known_error": "In our tests on 28 metals, its plasma frequencies missed the measured ones by 13% in the median and were mostly too high, most of all in the magnets Fe and FeSn, at 1.7 and 2.6 times the measured."}, "notes": ["BoltzTraP2 interpolated the bands from 6369 irreducible k-points. The sums over the Fermi surface are at 300 K, without spin–orbit coupling. The plasma frequency is Drude's, unscreened. All electrons are taken to have one mean free path λ, which isn't calculated. Correlations that make electrons heavier are left out."], "values": {"plasma_frequency_eV": 6.88, "rms_fermi_velocity_1e5_m_per_s": 11.2, "resistivity_times_mean_free_path_1e-16_ohm_m2": 12.1, "lowest_plasma_frequency_eV": 6.12, "highest_plasma_frequency_eV": 7.68, "resistivity_times_mean_free_path_along_best_axis_1e-16_ohm_m2": 9.9, "resistivity_times_mean_free_path_along_worst_axis_1e-16_ohm_m2": 15.4}, "structure": {"cell": {"a": 4.361, "b": 2.752, "c": 14.814, "beta": 92.27}, "sites": [["Cu", "2m", 0.2161, 0, 0.2922], ["Ag", "1a", 0, 0, 0], ["Ag", "2n", 0.2696, 0.5, 0.6247], ["Zn", "1e", 0.5, 0.5, 0], ["Zn", "2m", 0.2433, 0, 0.455], ["Zn", "2m", 0.2996, 0, 0.7956], ["Zn", "2n", 0.1897, 0.5, 0.1515]], "relaxed_in": "r²SCAN", "starting_structure": "a calculated one from the Alexandria database"}, "ground_state": {"method": "r²SCAN", "program": "dft", "energy_above_hull_meV_per_atom": 96, "magnetic_order": "none"}, "notes_on_the_results": {"notes": ["The plasma frequency is 7.68 eV at 4° from a, 6.74 along b and 6.12 at 4° from the normal to the ab plane, with a root mean square of 6.88. On their own k-mesh, these sums have 0.21 states per eV and atom at the Fermi level.", "The resistivity times λ is 9.90 × 10⁻¹⁶ Ω m² at 5° from a, 12.1 along b and 15.4 at 5° from the normal to the ab plane, with a harmonic mean of 12.1."]}, "run_times": {"this_property": ["r²SCAN single point with band energies, 16 runs (12 atoms, 252 k-points): from 20 s (bands at 120 k-points) to 75 s (bands at 1,062 k-points) on 16 vCPUs, summing to 11 min.", "BoltzTraP2, band interpolation and Boltzmann transport, 4 runs (12 atoms, 8 bands): from 11 s (120 irreducible k-points) to 29 s (2,346 irreducible k-points) on 4 vCPUs (AMD EPYC), summing to 63 s.", "BoltzTraP2, band interpolation and Boltzmann transport (12 atoms, 8 bands, 6,369 irreducible k-points): 1.8 min on 32 vCPUs (AMD EPYC).", "Together these used 4.0 vCPU-hours."]}}